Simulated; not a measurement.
{"series": "Fe in conducting carbides, on a metal's site", "what_changes": "the host", "about": "These values are gathered from the members' own records, and the series may have further members that aren't given here. A pair of members is compared in the methods that have both. The methods disagree on it if two put it in opposite orders, each by more than any stated margin, and it's otherwise too close to tell if one is within that margin. Signs are counted likewise. A percentage is null where the mean size is within the margin. Agreement between methods doesn't show that they're right.", "quantities": [{"quantity": "the solution energy from the guest's element, with the replaced atom going to its own pure element, in eV", "methods_and_checks": ["Calculated in the DFT code at 0 K, at r²SCAN's structures, which began from a learned potential's search. The other methods are single points. These solution energies haven't been checked against measurements."], "members": [{"member": "TiC (Ti site)", "r²SCAN": 3.88, "PBEsol": 3.51, "RPBE": 3.45, "optB86b-vdW": 3.54}, {"member": "Ti₂AlC (Al site)", "r²SCAN": 1.95, "PBEsol": 2.16, "RPBE": 1.87, "optB86b-vdW": 2.08}, {"member": "Ti₂AlC (Ti site)", "r²SCAN": 2.25, "PBEsol": 1.84, "RPBE": 1.89, "optB86b-vdW": 1.88}, {"member": "Ti₃SiC₂ (Ti site)", "r²SCAN": 2.67, "PBEsol": 2.35, "RPBE": 2.32, "optB86b-vdW": 2.39}, {"member": "V₂AlC (Al site)", "r²SCAN": 1.08, "PBEsol": 1.17, "RPBE": 0.99, "optB86b-vdW": 1.12}, {"member": "V₂AlC (V site)", "r²SCAN": 1.58, "PBEsol": 1.32, "RPBE": 1.35, "optB86b-vdW": 1.32}, {"member": "ZrC (Zr site)", "r²SCAN": 5.23, "PBEsol": 5.0, "RPBE": 4.77, "optB86b-vdW": 4.96}, {"member": "NbC (Nb site)", "note": "Its own record lists a doubt.", "r²SCAN": 3.12, "PBEsol": 3.33, "RPBE": 3.06, "optB86b-vdW": 3.22}, {"member": "Mo₂C (Mo site)", "r²SCAN": 0.9, "PBEsol": 0.93, "RPBE": 0.84, "optB86b-vdW": 0.89}, {"member": "hexagonal MoC (Mo site)", "r²SCAN": 2.34, "PBEsol": 1.62, "RPBE": 1.7, "optB86b-vdW": 1.66}, {"member": "HfC (Hf site)", "r²SCAN": 5.21, "PBEsol": 4.94, "RPBE": 4.74, "optB86b-vdW": 4.89}, {"member": "TaC (Ta site)", "r²SCAN": 2.81, "PBEsol": 3.15, "RPBE": 2.81, "optB86b-vdW": 3.0}, {"member": "Ta₂AlC (Al site)", "r²SCAN": 1.07, "PBEsol": 1.27, "RPBE": 0.98, "optB86b-vdW": 1.19}, {"member": "Ta₂AlC (Ta site)", "r²SCAN": 2.0, "PBEsol": 1.96, "RPBE": 1.81, "optB86b-vdW": 1.89}, {"member": "Ta₂C (Ta site)", "r²SCAN": 2.46, "PBEsol": 2.25, "RPBE": 2.21, "optB86b-vdW": 2.23}, {"member": "WC (W site)", "r²SCAN": 2.53, "PBEsol": 1.92, "RPBE": 1.96, "optB86b-vdW": 1.95}, {"member": "W₂C (W site)", "r²SCAN": 0.48, "PBEsol": 0.59, "RPBE": 0.46, "optB86b-vdW": 0.53}], "agreement": {"margin": 0.05, "PBEsol against r²SCAN": {"on_each_member's_sign": {"agree": 17, "disagree": 0}, "on_each_pair's_order": {"agree": 124, "disagree": 7, "too_close_to_tell": 5}, "mean_difference": -0.132, "mean_absolute_difference_as_percent_of_the_mean_size": 11.1, "mean_absolute_difference_in_changes_between_members_as_percent_of_their_mean_size": 23.5}, "RPBE against r²SCAN": {"on_each_member's_sign": {"agree": 17, "disagree": 0}, "on_each_pair's_order": {"agree": 128, "disagree": 4, "too_close_to_tell": 4}, "mean_difference": -0.256, "mean_absolute_difference_as_percent_of_the_mean_size": 10.5, "mean_absolute_difference_in_changes_between_members_as_percent_of_their_mean_size": 15.7}, "optB86b-vdW against r²SCAN": {"on_each_member's_sign": {"agree": 17, "disagree": 0}, "on_each_pair's_order": {"agree": 126, "disagree": 6, "too_close_to_tell": 4}, "mean_difference": -0.166, "mean_absolute_difference_as_percent_of_the_mean_size": 9.8, "mean_absolute_difference_in_changes_between_members_as_percent_of_their_mean_size": 19.5}}}, {"quantity": "the migration barrier of the guest and a vacancy as a pair, along the easiest direction, in eV"}, {"quantity": "the activation energy at a fixed concentration of vacancies, in eV", "methods_and_checks": ["Calculated in the DFT code at 0 K, at r²SCAN's structures, which began from a learned potential's search. The other methods are single points. In compounds, activation energies were on average 51% off the measured ones, and 9 of 10 were too high. That misses our mark for the values."]}, {"quantity": "the binding energy of the lowest pair of the guest and a vacancy, positive where they attract, in eV"}]}